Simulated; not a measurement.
{"conductor": "WC (WC type)", "boundary": "(11-22) twin boundary", "disorientation_deg": 103, "series": ["The resistance of grain boundaries in WC (WC type): twins by 180° on planes through [1-100]", "The resistance of grain boundaries in WC (WC type): twins by 180° about the boundary's normal", "The resistance of the (11-22) twin boundary in WC type conductors"], "method": "Landauer transmission at zero bias between two semi-infinite perfect crystals, from plane-wave PAW DFT in our DFT code, in r²SCAN, PBEsol, LAK (the meta-GGA of Lebeda, Aschebrock and Kümmel) and PBEsol+SOC (with spin–orbit coupling), all on one structure. The junction's potential comes from a slab of 136 atoms, with about 25 Å or more of each crystal, k-points that span 57 Å or more, Fermi–Dirac occupations at 300 K and no search for lower electronic states. Each crystal's potential comes from a bulk run of its own. The plane waves fade out smoothly around 390 eV in r²SCAN, 390 eV in PBEsol, 570 eV in LAK and 390 eV in PBEsol+SOC. The conductance per area, G, is averaged over the electrons' energies at 300 K, with the atoms at rest, and is summed over 1,676 inequivalent k-points in r²SCAN, which the program refined. With G₁ and G₂ the perfect crystals' ballistic conductances, the specific resistance is 1/G − (1/G₁ + 1/G₂)/2, a formula that takes the arriving electrons' directions to be randomised. 1 fΩ m² is 10⁻¹⁵ Ω m². In r²SCAN, PBEsol, LAK and PBEsol+SOC we left out the program's second self-consistent run, at 300 K and on refined k-points.", "structure_found_by": "The clean boundary is flat, ordered and at 0 K. 1,770 trials on interatomic potentials, ranked by the learned potential PET-MAD, proposed its forms, at the crystal's own composition. r²SCAN relaxed the best in a periodic bicrystal, whose boundaries are about 12 Å apart, and this is the lowest that ended soundly, or the simplest that ties with it. It was then set between two perfect crystals at r²SCAN's lattice, which were held at the offset of that bicrystal's grains, and r²SCAN relaxed the 18 Å between them again, in a slab with about 7 Å or more of each.", "tests": "On 15 ordered grain boundaries in 11 conductors, 25 Å of each crystal in the slab changed the resistance by at most 0.5%. Relaxing a region about 10 Å thicker around each of those boundaries changed its resistance by at most 2%. As a second code, SIESTA with TBtrans repeated 200 of our smaller ordered boundaries in PBEsol, on the same structures and by the same formula. Of those, 95 had a guest, and 183 were drawn at random. It gave no result on 2 more. Our DFT code's whole resistance differed from SIESTA's by a median 1.3%, and by at most 20%.", "lab_check": "We found no usable measurement of the resistance of a boundary or fault in such a compound. On elemental metals' clean boundaries this method missed its lab check, as in earlier studies, since real polycrystals resisted up to several times as much.", "results": {"r²SCAN": {"specific_resistance_fOhm_m2": 5.04, "conductance_per_fOhm_m2": 0.1144, "perfect_crystal's_ballistic_conductance_per_fOhm_m2": 0.27, "percent_of_channels_reflected": 57.7, "program's_estimate_of_the_k_sum's_error_in_the_conductance_percent": 0.7}, "PBEsol": {"specific_resistance_fOhm_m2": 4.7, "conductance_per_fOhm_m2": 0.1248, "perfect_crystal's_ballistic_conductance_per_fOhm_m2": 0.302, "percent_of_channels_reflected": 58.7, "program's_estimate_of_the_k_sum's_error_in_the_conductance_percent": 0.6}, "LAK": {"specific_resistance_fOhm_m2": 5.83, "conductance_per_fOhm_m2": 0.09438, "perfect_crystal's_ballistic_conductance_per_fOhm_m2": 0.21, "percent_of_channels_reflected": 55.1, "program's_estimate_of_the_k_sum's_error_in_the_conductance_percent": 0.7}, "PBEsol+SOC": {"specific_resistance_fOhm_m2": 5.7, "conductance_per_fOhm_m2": 0.1071, "perfect_crystal's_ballistic_conductance_per_fOhm_m2": 0.275, "percent_of_channels_reflected": 61.0, "program's_estimate_of_the_k_sum's_error_in_the_conductance_percent": 0.7}}, "range_across_methods_as_percent_of_their_mean": 21.3, "resistivity_that_one_such_boundary_across_a_line_every_10_nm_would_add_uOhm_cm": {"r²SCAN": 50.4, "PBEsol": 47.0, "LAK": 58.3, "PBEsol+SOC": 57.0}, "copper_calculated_likewise": {"boundary": "Σ5 (210)[001] symmetric tilt boundary", "specific_resistance_fOhm_m2": {"r²SCAN": 0.142, "PBEsol": 0.14, "LAK": 0.146}, "this_boundary's_over_that": {"r²SCAN": 35, "PBEsol": 34, "LAK": 40}}, "the_boundary": {"about": "In r²SCAN, for the clean boundary in the periodic bicrystal. A bond joins unlike atoms within 2.75 Å. An atom is disturbed if its neighbours lie, as a root mean square, over a tenth of the shortest bond from their places in either grain.", "lattice_constants_A": [2.913, 2.913, 2.836], "energy_J_m2": 3.579, "excess_volume_A3_per_A2": 0.13, "repeat's_area_A2": 20.5, "the_boundary's_plane_is": "no mirror or glide plane", "disturbed_atoms_per_nm2": 39.0, "net_bonds_missing_per_nm2": 0.0, "shortest_distances_A": {"bicrystal": {"C–C": 2.61, "C–W": 2.16, "W–W": 2.53}, "bulk": {"C–C": 2.84, "C–W": 2.2, "W–W": 2.84}}}, "its_electrons": {"method": "r²SCAN", "percent_reflected_at_0.15_eV_below_the_Fermi_level_at_it_and_0.15_eV_above": [59, 56, 64], "least_and_most_Bader_charge_e": {"between_the_crystals": {"C": [-1.49, -1.33], "W": [1.33, 1.51]}, "in_the_lower_crystal": {"C": -1.49, "W": 1.49}}}, "structure": {"repeat_in_the_plane_A": [[5.0449, 0.0, 0.0], [0.0, 4.0651, 0.0]], "lower_crystal": {"fills_the_heights_below_A": 3.115, "vectors_A": [[0.0, -4.0651, 0.0], [5.0449, 0.0, 0.0], [-2.5224, 1.0435, 1.0159]], "atoms_A": [["W", 2.684, 0.44, 3.623], ["C", 1.843, 0.495, 5.655]]}, "atoms_between_A": [["C", 1.844, 2.473, 3.624], ["W", 2.684, 0.439, 3.624], ["C", 4.365, 3.516, 4.639], ["W", 0.162, 1.483, 4.64], ["C", 1.844, 0.493, 5.655], ["W", 2.684, 2.524, 5.654], ["C", 4.366, 1.537, 6.673], ["W", 0.161, 3.571, 6.673], ["W", 2.683, 0.54, 7.683], ["C", 1.842, 2.578, 7.69], ["C", 4.362, 3.633, 8.698], ["W", 0.156, 1.607, 8.715], ["C", 1.858, 0.607, 9.699], ["W", 2.678, 2.605, 9.73], ["W", 0.185, 3.717, 10.712], ["C", 4.34, 1.686, 10.763], ["W", 2.702, 0.54, 11.712], ["C", 1.837, 2.626, 11.746], ["C", 0.685, 0.593, 12.904], ["W", 4.865, 2.573, 12.939], ["C", 3.228, 3.719, 13.888], ["W", 2.337, 1.684, 13.938], ["W", 4.889, 0.573, 14.921], ["C", 0.665, 2.639, 14.952], ["W", 2.367, 3.64, 15.936], ["C", 3.205, 1.601, 15.953], ["C", 0.681, 0.546, 16.961], ["W", 4.884, 2.573, 16.968], ["W", 2.362, 1.539, 17.978], ["C", 3.201, 3.57, 17.977], ["C", 0.679, 2.525, 18.996], ["W", 4.883, 0.492, 18.996], ["C", 3.202, 1.484, 20.011], ["W", 2.36, 3.516, 20.011], ["C", 0.679, 0.44, 21.027], ["W", 4.883, 2.472, 21.026]], "upper_crystal": {"fills_the_heights_above_A": 21.536, "vectors_A": [[0.0, 4.0651, 0.0], [-5.0449, 0.0, 0.0], [2.5224, -1.0435, 1.0159]], "atoms_A": [["W", 2.361, 3.625, 15.948], ["C", 3.202, 3.571, 17.98]]}}, "run_times": ["r²SCAN relaxation between two leads, in our DFT code (64 atoms): 12 s on one H100.", "r²SCAN transmission in our DFT code (136 atoms): 1,150 s on 32 vCPUs (AMD EPYC).", "PBEsol transmission in our DFT code (136 atoms): 2,226 s on 32 vCPUs (Intel Xeon).", "LAK transmission in our DFT code (136 atoms): 2,671 s on 32 vCPUs (Intel Xeon).", "PBEsol+SOC transmission in our DFT code (136 atoms): 441 s on one H100."]}